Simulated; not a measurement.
{"formula": "Ti5Nb3", "space_group": "Pmm2", "property": "relaxed structure and formation energy", "method": {"name": "r²SCAN", "program": "dft", "known_error": "On alloys and other crystals with few anions or none in our tests, it missed measured formation enthalpies by 0.05 eV per atom and volumes by 1.5% on average. Its competing phases and elements may have used any of our builds. Put on one zero, their energies agreed within 0.13 meV per atom in nine of ten, but about one magnetic run in fifty ended in another state."}, "notes": ["A learned potential took the relaxation's first steps, and DFT finished it. No distortion of lower symmetry was looked for, except any that an order of spins or orbitals brings, so the crystal may be unstable against one.", "The hull is built from a list of measured and predicted phases of these elements, in the same method. Most of those were relaxed by a learned potential and then loosely by DFT, which in a few left the potential's cell as it was.", "In our tests the cohesive energies of 22 transition metals missed by 0.4 eV per atom on average, and a compound carries its elements' errors in proportion.", "The states at the Fermi level are averaged over about 0.1 eV.", "A label such as Ti1 counts that element's sites, in the structure's order.", "The formation energy is relative to ω-Ti (lower in r²SCAN than its usual form) and bcc Nb.", "Our list of phases has no other structure of this formula, so none was compared."], "caution": "Some of these results are doubtful; see the notes after them.", "structure": {"cell": {"a": 3.283, "b": 6.551, "c": 6.576}, "sites": [["Ti", "1a", 0, 0, 0], ["Ti", "1a", 0, 0, 0.4697], ["Ti", "1b", 0, 0.5, 0.4835], ["Ti", "2h", 0.5, 0.2474, 0.7394], ["Nb", "1b", 0, 0.5, 0.9874], ["Nb", "2h", 0.5, 0.2557, 0.2321]], "relaxed_in": "r²SCAN", "before_relaxation": {"source": "a calculated one from the Alexandria database", "space_group": "Pmm2", "cell": {"a": 3.281, "b": 6.574, "c": 6.501}, "sites": [["Ti", "1a", 0, 0, 0], ["Ti", "1a", 0, 0, 0.4537], ["Ti", "1b", 0, 0.5, 0.4823], ["Ti", "2h", 0.5, 0.2314, 0.7293], ["Nb", "1b", 0, 0.5, 0.966], ["Nb", "2h", 0.5, 0.259, 0.2244]]}}, "values": {"formation_energy_eV_per_atom": 0.054, "energy_above_hull_meV_per_atom": 54, "cohesive_energy_eV_per_atom": 5.29, "band_gap_eV": 0.0, "states_at_fermi_level_per_eV_per_atom": 1.14, "unenhanced_sommerfeld_coefficient_mJ_per_K2_per_mol_of_atoms": 2.68, "density_g_per_cm3": 6.08, "volume_Å3_per_atom": 17.68, "magnetic_order": "antiferromagnetic", "kind_of_order_is_decided_in_this_method": true, "net_moment_μB_per_formula_unit": 0.0, "dimensions_of_bonding": 3, "is_polar": true, "nearest_neighbours_Å": {"Nb–Nb": 2.8, "Ti–Nb": 2.8}, "neighbours": {"Ti1": "6 Nb (4 at 2.80 and 2 at 3.28 Å) and 8 Ti at 2.87 to 3.49 Å", "Ti2": "4 Nb at 2.82 Å and 10 Ti at 2.91 to 3.49 Å", "Ti3": "6 Nb (4 at 2.83, 1 at 3.26 and 1 at 3.31 Å) and 8 Ti (4 at 2.88 and 4 at 3.28 Å)", "Ti4": "4 Nb (2 at 2.84, 1 at 3.24 and 1 at 3.34 Å) and 10 Ti at 2.87 to 3.31 Å", "Nb1": "6 Nb (4 at 2.80 and 2 at 3.28 Å) and 8 Ti (4 at 2.84 and 4 at 3.26 to 3.31 Å)", "Nb2": "8 Ti (6 at 2.80 to 2.83 and 2 at 3.24 to 3.34 Å) and 6 Nb (2 at 2.80 and 4 at 3.20 to 3.35 Å)"}, "lowest_mixture_of_other_formulas": [{"formula": "Ti", "share_of_atoms": 0.625}, {"formula": "Nb", "share_of_atoms": 0.375}], "energy_above_that_mixture_meV_per_atom": 54}, "notes_on_the_results": {"notes": ["The relaxed crystal is itself among the listed phases, one from Alexandria.", "Only some starts reach its moments, and DFT often gives such a metal moments that the real one lacks, so this one's may not be real."]}, "run_times": {"relaxation_and_ground_state": ["The learned potential PET-MAD, first guess at the structure, which DFT may not use (8 atoms): 14 s on 4 vCPUs (Intel Xeon).", "r²SCAN single point, 31 runs: from 9 s (8 atoms, 288 k-points, light settings) to 6.2 min (16 atoms, 128 k-points, spin-polarised, light settings) on 4 vCPUs, summing to 40 min.", "r²SCAN single point, 3 runs (spin-polarised, light settings): from 3 s (8 atoms, 224 k-points) to 4 s (16 atoms, 128 k-points) on one H100 GPU, summing to 10 s.", "r²SCAN single point, 12 runs (spin-polarised, light settings): from 13 s (16 atoms, 128 k-points) to 47 s (16 atoms, 112 k-points) on 16 vCPUs, summing to 6.1 min.", "r²SCAN relaxation, 5 runs: from 85 s (8 atoms, 256 k-points, spin-polarised, 7 steps) to 2.5 min (16 atoms, 144 k-points, spin-polarised, 6 steps) on 4 vCPUs, summing to 9.3 min.", "r²SCAN relaxation (16 atoms, 128 k-points, spin-polarised, 6 steps): 68 s on 16 vCPUs (AMD EPYC).", "r²SCAN relaxation (8 atoms, 256 k-points, spin-polarised, 8 steps): 6 s on one H100 GPU.", "r²SCAN single point, 2 runs (16 atoms, spin-polarised, light settings): 63 s (112 k-points) and 5.8 min (128 k-points) on 16 vCPUs (Intel Xeon).", "r²SCAN single point, 3 runs (8 atoms, 224 k-points, spin-polarised, light settings): 32 s to 8.2 min each on 4 vCPUs (AMD EPYC), summing to 9.4 min.", "r²SCAN single point with band energies (16 atoms, 320 k-points, bands at 137 k-points, spin-polarised): 5.9 min on 4 vCPUs (Intel Xeon 6975P-C).", "Together these used 8.1 vCPU-hours and 16 s of an H100."]}}